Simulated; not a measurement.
{"formula": "Ca2SiO4", "space_group": "Pnma", "property": "doping limits", "method": {"name": "r²SCAN supercells of the charged native defects, at one k-point, corrected for their size, and set against HSE06's band edges, with the energies of some that come near setting a limit from a larger supercell of 280 atoms", "program": "VASP 6.6.1, with our DFT code for the band edges and the permittivity, and pydefect 0.10.1 for the correction", "known_error": "Where two crystals' limits differed by 0.75 eV or more, the one with the lower value had reached the higher measured carrier density in 26 of 26 p-type pairs, mostly against three oxides, and 36 of 47 n-type ones, and in wide gaps the limits can be too hopeful by 0.7 eV or more."}, "notes": ["The limits are from vacancies of Ca, Si and O; the vacancy of a whole SiO₄ ion; interstitial Ca, Si and O; the antisites O on Ca, O on Si, Ca on O, Si on O and Si on Ca. Net charges are in brackets, with any spin. With its electrons paired, each is taken at its usual charges, or, if it has none, at growing charges of both signs, up to one that is too great for it, and beyond 4 only as far as its ions' full charges lead. Unpaired electrons are tried where one of those states has a level for them. A listed state needn't be the defect's stable one anywhere in the gap, and at a high charge may include carriers that the host traps beside it. No molecular ion was calculated as an interstitial. The supercell has 112 atoms, and its images lie 12.2 Å apart. There, at one mean-value k-point, away from Γ, VASP relaxed 119 defect structures with PBEsol, and then, with r²SCAN, each defect's best at each charge that it held. A relaxation stops, often at its first step in the second functional, once it is predicted to gain under 4 meV more in the first or 8 meV in the second, and that gain is counted. One that runs out of steps may have up to 50 meV left. The size correction (after Kumagai and Oba) uses a static permittivity of 7.2 to 8.1 by axis.", "A limit is the Fermi level at which the first of these native defects costs nothing, and says nothing of whether a dopant dissolves or is shallow.", "The remaining notes are on the crystal's structure and ground state.", "The gap in r²SCAN is typically 20 to 30% too narrow, by our tests."], "caution": "Some of these results are doubtful; see the notes after them.", "values": {"host_band_gap_eV": 5.93, "p_type_limit_above_valence_band_eV": 0.61, "n_type_limit_below_conduction_band_eV": 0.0, "growth_for_these_limits": "the best for each doping", "are_only_lower_bounds": true}, "structure": {"cell": {"a": 11.206, "b": 6.748, "c": 5.075}, "sites": [["Ca", "4a", 0, 0, 0], ["Ca", "4c", 0.2193, 0.25, 0.4903], ["Si", "4c", 0.4036, 0.25, 0.9272], ["O", "4c", 0.0391, 0.25, 0.7028], ["O", "4c", 0.4073, 0.25, 0.2475], ["O", "8d", 0.1623, 0.5555, 0.297]], "relaxed_in": "r²SCAN", "starting_structure": "a measured one from the Crystallography Open Database"}, "ground_state": {"method": "r²SCAN", "program": "our DFT code", "energy_above_hull_meV_per_atom": 0, "magnetic_order": "none"}, "notes_on_the_results": {"notes": ["Aligned by the mean electrostatic potential, HSE06's valence-band top lies 0.79 eV below r²SCAN's, and its conduction-band bottom 0.34 eV above r²SCAN's, whose gap is 4.80 eV with the supercell's settings. The chemical potentials are bounded by the crystal's competing phases, calculated in our DFT code with r²SCAN at 0 K, and by O₂ at 1000 K and 1 bar, with free energies from CODATA and the NIST-JANAF tables. Any lower form of its own formula is ignored.", "With r²SCAN, VASP also relaxed the defects that come within 0.2 eV of setting a limit in a larger supercell, of 280 atoms whose images lie 16.6 Å apart, and corrected them likewise. That changed their energies by 0.00 eV for the O vacancy (2+), −0.03 eV for interstitial Ca (2+) and −0.05 eV for the Ca vacancy (2−). The results include those changes, while the structures and the other defects' energies are the first cell's. The first cell alone gave a p-type limit of 0.61 eV and an n-type limit of −0.03 eV. In our tests, doubling the cell once more moved such defects' pinning levels by 0.03 eV on average, either way, and by 0.16 at most.", "p-type limit: 0.61 eV, counted from the valence-band top into the gap. With the Fermi level there, interstitial Ca (2+) and the O vacancy (2+) cost nothing. This is in the growth that favours p-type doping most, with chemical potentials, counted from the elements at 0 K, of −5.46 eV for Ca, −7.98 eV for Si and −1.10 eV for O, in equilibrium with O₂ gas at 1000 K and 1 bar.", "In that growth, with the Fermi level at the valence-band top, the formation energies, in the order in which the donors would pin it, are −1.22 eV for interstitial Ca (2+), −1.22 eV for the O vacancy (2+), −0.99 eV for Ca on O (4+), −0.69 eV for interstitial Si (4+), −0.56 eV for the SiO₄ vacancy (4+), 0.76 eV for Si on O (6+), 0.39 eV for Si on Ca (2+), 1.16 eV for the SiO₄ vacancy (3+, spin 1/2), 1.85 eV for Ca on O (3+, spin 1/2), 3.49 eV for Si on O (5+, spin 1/2), 2.50 eV for interstitial Si (3+, spin 1/2), 4.35 eV for Si on O (4+), 4.09 eV for Ca on O (2+), 7.02 eV for Si on O (3+, spin 1/2), 2.86 eV for the O vacancy (+, spin 1/2), 9.25 eV for Si on O (2+), 5.23 eV for O on Si (+, spin 1/2), 5.41 eV for O on Ca (+, spin 1/2) and 13.69 eV for Si on O (+, spin 1/2). Interstitial Ca (2+) has 6 O at 2.24 to 2.63 Å and 1 Si at 2.63 Å.", "n-type limit: 0.00 eV, counted from the conduction-band bottom into the gap. With the Fermi level there, the Ca vacancy (2−) costs nothing. This is in the growth that favours n-type doping most, with chemical potentials, counted from the elements at 0 K, of −1.24 eV for Ca, −0.03 eV for Si and −5.19 eV for O, in equilibrium with solid CaO from the Materials Project and solid CaSi₂ from the Materials Project.", "In that growth, with the Fermi level at the conduction-band bottom, the formation energies, in the order in which the acceptors would pin it, are 0.00 eV for the Ca vacancy (2−), 0.49 eV for interstitial O (2−), 2.77 eV for O on Ca (4−), 3.62 eV for the Si vacancy (4−), 6.49 eV for O on Si (6−), 2.42 eV for Si on O (2−), 4.09 eV for O on Ca (3−, spin 1/2), 7.49 eV for O on Si (5−, spin 1/2), 5.44 eV for the Si vacancy (3−, spin 1/2), 7.98 eV for O on Si (4−), 2.78 eV for Si on O (−, spin 1/2), 6.13 eV for Ca on O (2−, spin 1), 3.07 eV for interstitial O (−, spin 1/2), 6.48 eV for O on Ca (2−), 9.96 eV for O on Si (3−, spin 1/2), 4.08 eV for the Ca vacancy (−, spin 1/2), 12.27 eV for O on Si (2−), 9.93 eV for O on Ca (−, spin 1/2) and 14.86 eV for O on Si (−, spin 1/2). Around the Ca vacancy (2−), its 6 nearest O (at first 2.30 to 2.39 Å away) move by up to 0.3 Å outwards.", "HSE06 often falls short in a gap this wide. DD-RSH-CAM, a hybrid whose exact exchange follows the crystal's screening in r²SCAN, puts the band edges 8.2 eV apart, by our DFT code and without spin–orbit coupling. In oxides that is often 0.5 eV or more too wide. With its edges in place of HSE06's, the same defects would give a p-type limit of 2.22 eV and an n-type limit of 0.64 eV. That can't be trusted across so large a difference, but the limits from HSE06 are probably too hopeful.", "O on Ca (2+) and O on Si (2+) are left out, since each doesn't hold that charge here, and takes electrons from the valence band or from distant atoms. Ca on O (4−), Ca on O (−), Ca on O (3−), Si on O (4−) and Si on O (3−) are left out, since each doesn't hold that charge here, and gives electrons to the conduction band or to distant atoms. Whether a defect holds a charge was tested only in PBEsol or r²SCAN, so a state that is left out might be held with the Fermi level between r²SCAN's band edge and HSE06's. Both limits lie beyond r²SCAN's own band edges, so such a state could pin the Fermi level sooner. One of the runs for O on Si (2+) gave no usable energy, so a cheaper form may have been missed.", "A self-trapped hole in the perfect crystal, which isn't counted here, costs nothing with the Fermi level 0.75 eV above the valence-band top, so by this method it pins the Fermi level there first."]}, "run_times": {"this_property": ["Our DFT code, r²SCAN single point (28 atoms, 24 k-points): 14 s on 4 vCPUs (AMD EPYC).", "Our DFT code, HSE06 single point with band energies (28 atoms, 18 k-points, bands at 8 k-points): 2.5 min on 16 vCPUs (AMD EPYC).", "Our DFT code, r²SCAN single point with band energies (28 atoms, 64 k-points, bands at 4 k-points): 24 s on 4 vCPUs (AMD EPYC).", "Our DFT code, r²SCAN DFPT Γ-point phonons, permittivity and Born charges with their ground state (28 atoms, 24 k-points, further k-points of its own for the field's response): 63 s on 16 vCPUs (AMD EPYC).", "pydefect, finite-size charge corrections, 161 runs: 2 to 4 s each on 4 vCPUs, summing to 6.3 min.", "Our DFT code, r²SCAN DFPT permittivity and Born charges with their ground state (28 atoms, 24 k-points, further k-points of its own for the field's response): 17 s on 16 vCPUs (AMD EPYC).", "Our DFT code, RPA@r²SCAN dielectric matrix at one q-point with its ground state (28 atoms, 2 k-points, 1,601 empty bands, 150 eV screening cutoff): 43 s on 16 vCPUs (AMD EPYC).", "Our DFT code, DD-RSH-CAM single point (28 atoms, 18 k-points): 89 s on 16 vCPUs (AMD EPYC).", "Our DFT code, DD-RSH-CAM's screened stand-in single point with band energies (28 atoms, 18 k-points, bands at 8 k-points): 3.7 min on 16 vCPUs (AMD EPYC).", "Its runs, timed or not, include those on the perfect crystal, and any on an element, but not those behind its hull of competing phases."]}}